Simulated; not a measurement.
{"formula": "V5Si3", "space_group": "I4/mcm", "property": "vacancy", "of": {"defect": "Si vacancy", "site": ["Si", "4a", 0, 0, 0.25], "charge": 0}, "method": {"name": "r²SCAN supercell, relaxed in a fixed cell", "program": "dft", "known_error": "In 25 pure metals the vacancy's energy was 0.3 eV from the measured one on average and up to 1.1 eV off; no alloy or metallic compound was checked, and of magnetic compounds only two oxides, whose O vacancies were 0.3 and 0.9 eV too high."}, "notes": ["It is in a supercell of 48 atoms that repeats every 9.4 Å.", "In the compound the chemical potential of Si is at most its element's, and wherever it is lower, the vacancy costs less by as much.", "An element's sites are numbered in the order in which the structure lists them."], "values": {"formation_energy_with_its_atom_put_in_its_element_eV": 3.11, "the_same_with_no_atom_moved_eV": 3.34, "element_as": "Si (space group Fd-3m)", "change_of_net_moment_muB": 0.0}, "structure": {"cell": {"a": 9.35, "c": 4.697}, "sites": [["V", "4b", 0, 0.5, 0.25], ["V", "16k", 0.0745, 0.2246, 0], ["Si", "4a", 0, 0, 0.25], ["Si", "8h", 0.1659, 0.6659, 0]], "relaxed_in": "r²SCAN", "starting_structure": "a measured one from the Crystallography Open Database"}, "ground_state": {"method": "r²SCAN", "program": "dft", "energy_above_hull_meV_per_atom": 0, "magnetic_order": "none"}, "notes_on_the_results": {"notes": ["Of the sites that DFT relaxed, the cheapest is Si1.", "Relaxing moves the nearest atoms: 2 Si by 0.12 Å inwards on average; 8 V by 0.03 Å inwards on average.", "A learned potential (PET-OMat) gave DFT its first guesses, and found no other low minimum by pushing the atoms around this vacancy. Also relaxed: Si2, 0.94 eV higher (its largest move is V's 0.09 Å)."]}, "run_times": {"this_property": ["The learned potential PET-OMat, relaxations of a supercell with a vacancy (47 atoms, 2 defect positions): 30 s on 16 vCPUs (AMD EPYC).", "r²SCAN relaxation in a fixed cell, 4 runs (3×3×3 k-mesh): from 48 s (47 atoms, 5 steps) to 3.0 min (47 atoms, spin-polarised, 3 steps) on 16 vCPUs (AMD EPYC), summing to 7.4 min.", "r²SCAN single point, 7 runs: from 5 s (16 atoms, 648 k-points) to 2.7 min (47 atoms, 3×3×3 k-mesh, spin-polarised) on 16 vCPUs (AMD EPYC), summing to 9.1 min.", "r²SCAN single point, 2 runs: 8 s (16 atoms, 81 k-points) and 66 s (47 atoms, 3×3×3 k-mesh) on 4 vCPUs (AMD EPYC).", "Together these used 4.6 vCPU-hours.", "Its runs, timed or not, include those on the perfect crystal, but not any shared ones behind its element's energy."]}}